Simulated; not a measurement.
{"formula": "Er10Ru10C19", "space_group": "Cm", "property": "electric field gradients and quadrupole couplings", "method": {"name": "r²SCAN", "program": "our DFT code", "known_error": "In our tests on 74 crystals, 83 quadrupole couplings of various elements lay typically 10% from the measured ones, and within 25% four times in five, though small ones can be far off."}, "notes": ["The gradients are for atoms at rest. Vzz is the tensor's principal value of largest size. A coupling is the size of eQVzz/h, for the isotope's tabulated quadrupole moment Q (Stone, IAEA, INDC(NDS)-0833, 2021). A site's number counts its element's sites in the structure's order.", "In our tests on five metals of lanthanides with 4f in the core, each relaxed in both codes, our DFT code's and VASP's gradients at atoms other than the lanthanide and Pt differed by up to a quarter, and small ones and their asymmetries by more.", "Any hyperfine field from the 4f moments of Er is left out.", "The remaining notes are on the crystal's structure and ground state.", "Er is calculated as trivalent, with its 4f electrons held in the core, so their moment and levels are left out. Its PAW file is pslibrary's, regenerated with an added f projector that was set by agreement with VASP."], "values": {"sites": {"Er1": {"Vzz_1e21_V_per_m2": null}, "Er2": {"Vzz_1e21_V_per_m2": null}, "Er3": {"Vzz_1e21_V_per_m2": null}, "Er4": {"Vzz_1e21_V_per_m2": null}, "Er5": {"Vzz_1e21_V_per_m2": null}, "Er6": {"Vzz_1e21_V_per_m2": null}, "Er7": {"Vzz_1e21_V_per_m2": null}, "Er8": {"Vzz_1e21_V_per_m2": null}, "Er9": {"Vzz_1e21_V_per_m2": null}, "Er10": {"Vzz_1e21_V_per_m2": null}, "Ru1": {"Vzz_1e21_V_per_m2": 13.0, "asymmetry": 0.47, "Vzz_axis": "along b", "isotope": "101Ru", "quadrupole_coupling_size_MHz": 144, "highest_NQR_line_MHz": 41.6}, "Ru2": {"Vzz_1e21_V_per_m2": 7.33, "asymmetry": 0.24, "Vzz_axis": "along b", "isotope": "101Ru", "quadrupole_coupling_size_MHz": 81.5, "highest_NQR_line_MHz": 24.2}, "Ru3": {"Vzz_1e21_V_per_m2": 7.18, "asymmetry": 0.66, "Vzz_axis": "at 55° to its shortest bond (to C)", "isotope": "101Ru", "quadrupole_coupling_size_MHz": 79.9, "highest_NQR_line_MHz": 22.4}, "Ru4": {"Vzz_1e21_V_per_m2": 7.25, "asymmetry": 0.61, "Vzz_axis": "at 55° to its shortest bond (to C)", "isotope": "101Ru", "quadrupole_coupling_size_MHz": 80.7, "highest_NQR_line_MHz": 22.8}, "Ru5": {"Vzz_1e21_V_per_m2": 13.0, "asymmetry": 0.47, "Vzz_axis": "along b", "isotope": "101Ru", "quadrupole_coupling_size_MHz": 145, "highest_NQR_line_MHz": 41.7}, "C1": {"Vzz_1e21_V_per_m2": 0.6, "asymmetry": 0.08}, "C2": {"Vzz_1e21_V_per_m2": -2.84, "asymmetry": 0.47}, "C3": {"Vzz_1e21_V_per_m2": -2.9, "asymmetry": 0.23}, "C4": {"Vzz_1e21_V_per_m2": -2.69, "asymmetry": 0.49}, "C5": {"Vzz_1e21_V_per_m2": -2.87, "asymmetry": 0.45}, "C6": {"Vzz_1e21_V_per_m2": -3.03, "asymmetry": 0.5}, "C7": {"Vzz_1e21_V_per_m2": -1.51, "asymmetry": 0.38}, "C8": {"Vzz_1e21_V_per_m2": -2.74, "asymmetry": 0.52}, "C9": {"Vzz_1e21_V_per_m2": -3.03, "asymmetry": 0.48}, "C10": {"Vzz_1e21_V_per_m2": -2.87, "asymmetry": 0.24}}}, "structure": {"cell": {"a": 14.576, "b": 7.187, "c": 9.984, "beta": 111.42}, "sites": [["Er", "2a", 0, 0, 0], ["Er", "2a", 0.017, 0, 0.3915], ["Er", "2a", 0.143, 0, 0.7756], ["Er", "2a", 0.2552, 0, 0.225], ["Er", "2a", 0.3231, 0, 0.6229], ["Er", "2a", 0.4782, 0, 0.9999], ["Er", "2a", 0.5113, 0, 0.3753], ["Er", "2a", 0.6269, 0, 0.7497], ["Er", "2a", 0.7517, 0, 0.2495], ["Er", "2a", 0.8226, 0, 0.6107], ["Ru", "4b", 0.177, 0.2421, 0.4063], ["Ru", "4b", 0.1782, 0.2836, 1.0001], ["Ru", "4b", 0.3108, 0.2878, 0.854], ["Ru", "4b", 0.3839, 0.2875, 0.1462], ["Ru", "4b", 0.4735, 0.2525, 0.5942], ["C", "2a", 0.7887, 0, 0], ["C", "4b", 0.0358, 0.2501, 0.8349], ["C", "4b", 0.0391, 0.2473, 0.2069], ["C", "4b", 0.1085, 0.2473, 0.5667], ["C", "4b", 0.1184, 0.2498, 0.1651], ["C", "4b", 0.2072, 0.2524, 0.6418], ["C", "4b", 0.2909, 0.1027, 1.0001], ["C", "4b", 0.3251, 0.24, 0.4332], ["C", "4b", 0.3863, 0.251, 0.3584], ["C", "4b", 0.4355, 0.2523, 0.7933]], "relaxed_in": "r²SCAN", "starting_structure": "a measured one from the Crystallography Open Database"}, "ground_state": {"method": "r²SCAN", "program": "our DFT code", "energy_above_hull_meV_per_atom": 0, "magnetic_order_without_4f_moments": "none"}, "notes_on_the_results": {"notes": ["In 10²¹ V/m², Vzz comes out as +2.78 (asymmetry 0.44) at Er1, +9.8 (asymmetry 0.33) at Er2, +9.94 (asymmetry 0.17) at Er3, +10.1 (asymmetry 0.06) at Er4, −10.4 (asymmetry 0.13) at Er5, +2.39 (asymmetry 0.63) at Er6, −10.2 (asymmetry 0.04) at Er7, +10.3 (asymmetry 0.08) at Er8, +10.6 (asymmetry 0.16) at Er9 and +8.02 (asymmetry 0.56) at Er10. That isn't given as a value, since the 4f electrons are frozen as a round shell, which leaves out their own gradient.", "By Löwdin's projections, Ru1's d orbitals hold 7.24 electrons, and dxy + dx²−y² − (dxz + dyz)/2 − dz² is −0.45, with z along the axis of Vzz; Ru2's d orbitals hold 7.19 electrons, and dxy + dx²−y² − (dxz + dyz)/2 − dz² is −0.07, with z along the axis of Vzz; Ru5's d orbitals hold 7.24 electrons, and dxy + dx²−y² − (dxz + dyz)/2 − dz² is −0.45, with z along the axis of Vzz. These counts move charge from anions to cations, so they compare only between sites with like neighbours, and to about 0.03 electron. A positive imbalance makes Vzz more positive, but uneven p orbitals, which aren't counted, often outweigh it.", "At C1, C2, C3, C4, C5, C6, C7, C8, C9 and C10, a coarser mesh of k-points may change the gradient by up to a quarter, or by 0.04 × 10²¹ V/m² where it is small."]}, "run_times": {"this_property": ["Our DFT code, r²SCAN single point with electric field gradients, 2 runs (39 atoms): 55 s (120 k-points) and 2.0 min (245 k-points) on 16 vCPUs (AMD EPYC).", "Our DFT code, r²SCAN single point (39 atoms, 200 k-points): 2.0 min on 16 vCPUs (AMD EPYC).", "Together these used 80 vCPU-minutes."]}}